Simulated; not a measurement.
{"property": "core-level binding energies and their shifts (XPS)", "surface": "bare Rh(111)", "species": "ClF3 (chlorine trifluoride), after a reaction on the surface. It is split into Cl (bonded to the surface's Rh) and 3 × F (bonded to the surface's Rh). Within the adsorbate 3 Cl–F bonds opened.", "structure_from": "r²SCAN+rVV10 in our DFT code relaxed it, after a search with a learned potential. That search was for the whole adsorbate and met this product on the way, so other products may lie lower, and the barrier to it wasn't calculated. In that functional it lies at -8.57 eV from the clean slab and the free adsorbate.", "series": ["Core levels of the products of the adsorption of fluorinating gases on bare Rh(111), changing the gas", "Core levels of the products of the adsorption of the compounds MF3 on bare Rh(111), changing the central atom M", "Core levels of the products of the adsorption of ClF3 on the close-packed faces of bare metals, changing the metal"], "slab": "The slab was cut from the bulk crystal, with 4 atomic layers. The lowest 2 are held at the bulk's places. Here its cell has 64 Rh, Cl and 3 F in all, on 0.99 nm², which makes 1.01 of the added species per nm².", "definition": "A binding energy is the energy that takes one electron out of that atom's core shell, with the other electrons relaxed and the nuclei held, as in the main line of an X-ray photoelectron spectrum (XPS). It counts from the Fermi level. For a shift from a gas, the clean face's work function is added. A shift is this line less the other, so that a positive one is a higher binding energy. Its initial-state part is the change in the depth of the shell's Kohn–Sham level without a hole, and its final-state part is the rest, which is negative where the hole is better screened. Satellites, multiplets and vibrations are left out.", "method": "Plane-wave PAW DFT in VASP 6.6.1, in r²SCAN, RPBE and PBEsol, all on that one structure, with a cutoff of 450 eV, real-space projectors, Gaussian smearing of 0.15 eV, a Γ-centred 3×3 mesh, and the Coulomb kernel cut off across the vacuum. The PAW files are Rh, Cl_GW and F. Each energy is the difference of two self-consistent total energies, with and without the hole (ΔSCF). The hole is spherical and has no spin, and the rest of the core is frozen. The runs have no spin. The electron goes to the Fermi level. Our own classical correction, for a charge and its mirror image with the calculated dipole, takes out the repulsion of the hole's periodic images. Charges are Bader's, from critic2, and count the hole's own. They're only a rough guide to a shift, since a hole makes its atom's basin swell, and the border between two atoms of one element moves easily. So a species' gain of Bader electrons overstates what the hole draws from the slab, most of all where its atom is bonded to the surface. A bond here is a distance within about 0.4 Å of the sum of two covalent radii.", "scale": "The calculation gives only differences, so each functional is made to match one measured line of each element, which no shift depends on: Cl 2p3/2 at 207.39 eV in HCl gas (as given by Beach, 1985); F 1s at 694.31 eV in HF gas (as given by Beach, 1985); Rh 3d5/2 at 307.2 eV from the Fermi level in rhodium (as given by the X-Ray Data Booklet).", "known_errors": "Our lab check was on faces of metals, clean and with atoms or small molecules. r²SCAN missed 19 measured shifts of the substrate's own top atoms by 0.07 eV on average, or 20% of their mean size (RPBE by 0.06 eV and PBEsol by 0.06 eV), and by 0.1 at most, and had the right sign in 15 of the 15 of 0.2 eV or more. It missed 34 binding energies by 0.20 eV on average, or 0.05% (RPBE by 0.26 eV and PBEsol by 0.27 eV), and by 0.7 at most. In a change of those from one species or surface to another it missed by 0.29 eV, or 23% of the changes' mean size. That met our own marks. It had no case like this one, with such a species on this sort of substrate, so these values' errors may be larger. On the molecules by which we chose the PAW files, r²SCAN's shifts differed on average from those of all-electron PySCF, whose whole core relaxes, by 0.09 eV for Cl (3%; 7 molecules; 0.03 eV in the final-state part alone) and 0.03 eV for F (3%; 8 molecules; 0.01 eV in the final-state part alone). No all-electron calculation has tested the frozen core of Rh. In tests on Al, Cu or Ru, a line moved by 0.02 eV on average and 0.07 at most with the holes twice as far apart, at the same coverage (6 holes, in PBEsol); by 0.01 eV on average and 0.02 at most with a finer k-mesh (6 holes, in PBEsol); by 0.04 eV on average and 0.14 at most with a cutoff of 600 eV and exact projectors (6 holes, in r²SCAN). At the top of a tall species the holes' distance moved one by 0.11 eV. No thicker slab of a metal was tested. No shift of a surface species from a free molecule was checked against measurements, and such a one also has the error of the face's vacuum level. The lines are for this coverage, and include the field of the species in the other cells. In three PBEsol tests outside metals, a quarter of the coverage moved a line by 0.14 to 0.37 eV, or 14 to 27% of the species' change to the vacuum level. A line also depends on its structure: bonds 0.02 Å shorter moved one molecule's Hf 4f by 0.22 eV.", "substrate": {"about": "Its own lines are of a hole in a supercell of 64 atoms of the bulk crystal, at the slab's calculated lattice. The scales' crystals have lattices of their own, so even a pure metal's line can differ a little from the one that sets its scale.", "binding_energy_eV": {"Rh 3d5/2": {"r²SCAN": 307.22, "RPBE": 307.22, "PBEsol": 307.22}}, "clean_face's_work_function_eV": {"r²SCAN": 5.14, "RPBE": 4.97, "PBEsol": 5.29}, "work_function_with_the_species_in_r²SCAN_eV": 5.7}, "lines": [{"line": "Cl 2p3/2", "atom": "Cl1", "which_is": "Cl, bonded to 3 Rh of the surface", "atoms_like_it_with_itself": 1, "bond_lengths_ang": {"surface Rh": [2.42, 2.42, 2.42]}, "height_over_the_clean_face's_outermost_heavy_atom_ang": 1.9, "binding_energy_eV": {"r²SCAN": 198.58, "RPBE": 198.67, "PBEsol": 198.72}, "shifts": [{"from": "free ClF3's Cl bonded to 3 F", "eV": {"r²SCAN": -9.08, "RPBE": -8.85, "PBEsol": -8.57}, "initial-state_part_in_r²SCAN_eV": -4.82, "final-state_part_in_r²SCAN_eV": -4.26}], "in_r²SCAN": {"bader_charge_without_and_with_the_hole_e": [-0.37, 0.01], "species'_gain_of_bader_electrons_with_the_hole": 0.65, "correction_for_the_hole's_images_already_included_eV": -0.01}}, {"line": "F 1s", "atom": "F2", "which_is": "F, bonded to 3 Rh of the surface", "atoms_like_it_with_itself": 2, "bond_lengths_ang": {"surface Rh": [2.17, 2.2, 2.29]}, "height_over_the_clean_face's_outermost_heavy_atom_ang": 1.6, "binding_energy_eV": {"r²SCAN": 682.62, "RPBE": 682.67, "PBEsol": 682.79}, "shifts": [{"from": "free ClF3's F bonded to Cl (the mean of 3 such atoms, at 693.16 eV in r²SCAN, which lie from 692.35 to 694.77)", "eV": {"r²SCAN": -5.41, "RPBE": -5.36, "PBEsol": -5.1}, "initial-state_part_in_r²SCAN_eV": -1.7, "final-state_part_in_r²SCAN_eV": -3.71}], "in_r²SCAN": {"bader_charge_without_and_with_the_hole_e": [-0.62, -0.04], "species'_gain_of_bader_electrons_with_the_hole": 0.46, "range_of_the_like_atoms'_initial-state_shifts_from_this_one_eV": [0.0, 0.11], "correction_for_the_hole's_images_already_included_eV": -0.01}}, {"line": "F 1s", "atom": "F3", "which_is": "F, bonded to 2 Rh of the surface", "atoms_like_it_with_itself": 1, "bond_lengths_ang": {"surface Rh": [2.12, 2.13]}, "height_over_the_clean_face's_outermost_heavy_atom_ang": 1.6, "binding_energy_eV": {"r²SCAN": 682.45, "RPBE": 682.51, "PBEsol": 682.62}, "shifts": [{"from": "free ClF3's F bonded to Cl (the mean of 3 such atoms, at 693.16 eV in r²SCAN, which lie from 692.35 to 694.77)", "eV": {"r²SCAN": -5.58, "RPBE": -5.52, "PBEsol": -5.27}, "initial-state_part_in_r²SCAN_eV": -1.94, "final-state_part_in_r²SCAN_eV": -3.64}], "in_r²SCAN": {"bader_charge_without_and_with_the_hole_e": [-0.61, -0.03], "species'_gain_of_bader_electrons_with_the_hole": 0.47, "correction_for_the_hole's_images_already_included_eV": -0.01}}, {"line": "Rh 3d5/2", "atom": "Rh4", "which_is": "surface Rh bonded to 9 Rh, and to F of the species", "atoms_like_it_with_itself": 8, "bond_lengths_ang": {"Rh": "2.58 to 2.73", "species F": [2.19]}, "height_over_the_clean_face's_outermost_heavy_atom_ang": 0.0, "binding_energy_eV": {"r²SCAN": 306.91, "RPBE": 306.9, "PBEsol": 306.91}, "shifts": [{"from": "the substrate's own line", "eV": {"r²SCAN": -0.31, "RPBE": -0.32, "PBEsol": -0.31}, "initial-state_part_in_r²SCAN_eV": -0.32, "final-state_part_in_r²SCAN_eV": 0.01}], "in_r²SCAN": {"bader_charge_without_and_with_the_hole_e": [0.15, 0.01], "range_of_the_like_atoms'_initial-state_shifts_from_this_one_eV": [-0.19, 0.11], "correction_for_the_hole's_images_already_included_eV": 0.0}}, {"line": "Rh 3d5/2", "atom": "Rh5", "which_is": "surface Rh bonded to 9 Rh, and to Cl of the species", "atoms_like_it_with_itself": 3, "bond_lengths_ang": {"Rh": "2.64 to 2.74", "species Cl": [2.42]}, "height_over_the_clean_face's_outermost_heavy_atom_ang": 0.0, "binding_energy_eV": {"r²SCAN": 306.85, "RPBE": 306.85, "PBEsol": 306.86}, "shifts": [{"from": "the substrate's own line", "eV": {"r²SCAN": -0.37, "RPBE": -0.37, "PBEsol": -0.36}, "initial-state_part_in_r²SCAN_eV": -0.42, "final-state_part_in_r²SCAN_eV": 0.05}], "in_r²SCAN": {"bader_charge_without_and_with_the_hole_e": [0.09, -0.04], "range_of_the_like_atoms'_initial-state_shifts_from_this_one_eV": [-0.03, 0.09], "correction_for_the_hole's_images_already_included_eV": 0.0}}], "agreement_of_the_functionals": {"shifts_whose_sign_they_agree_on": 5, "shifts_whose_sign_they_disagree_on": 0, "their_mean_span": "0.23 eV, or 6% of the shifts' mean size"}, "clean_face's_top_atoms'_binding_energies_in_r²SCAN_eV": ["Rh bonded to 9 Rh, 0.0 Å deep: 306.79", "Rh bonded to 12 Rh, 2.2 Å deep: 307.41"], "structure": {"about": "In Å, with z along the outward normal. The atoms with lines are numbered, and the rest of the species and the slab's nearest atoms follow.", "cell_ang": [[10.714, 0.0, 0.0], [-5.357, 9.279, 0.0], [0.0, 0.0, 19.0]], "atoms": ["Cl1 0.00 0.00 0.00", "F2 5.35 4.72 -0.28", "F3 3.59 2.06 -0.21", "Rh4 -5.37 -1.53 -1.84", "Rh5 0.01 -1.57 -1.84", "F -4.07 -2.34 -0.28", "Rh 4.01 0.75 -1.82", "Rh 2.65 3.07 -1.83", "Rh 4.02 5.41 -1.86", "Rh 6.74 5.42 -1.84", "Rh -4.02 -3.90 -1.84", "Rh -2.68 -1.55 -1.86", "Rh 5.41 3.07 -1.88", "Rh -1.37 0.79 -1.82", "Rh 1.35 0.77 -1.86", "Rh -6.66 -0.77 -3.95", "Rh -8.01 -1.58 -1.86", "Rh 0.01 -3.09 -4.00", "Rh -1.35 -0.79 -3.98", "Rh -4.01 -0.79 -4.03", "Rh 1.34 -0.78 -4.02", "Rh -5.35 -3.10 -4.03", "Rh -4.01 0.78 -1.87", "Rh -6.71 -3.89 -1.87", "Rh -2.65 3.09 -1.87"]}, "run_times": ["the ground state of a slab in VASP, in PBEsol and then RPBE and then r²SCAN (68 atoms): 2,707 s on 16 vCPUs (AMD EPYC).", "a core hole of a slab in VASP, in PBEsol and then RPBE and then r²SCAN, 5 runs (68 atoms): 1,347 to 3,188 s each on 16 vCPUs (AMD EPYC, Intel Xeon)."]}